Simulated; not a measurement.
{"formula": "Nb2MoTe6", "space_group": "C2/m", "property": "band gap", "method": {"name": "HSE06, without phonons or spin–orbit coupling, but for the values that name the coupling", "program": "dft", "known_error": "In our tests HSE06 closed several narrow gaps, of up to 0.3 eV, and an optical one of 0.75 eV. A zero can also be false where the real crystal has a lower symmetry."}, "notes": ["The calculation keeps the crystal's symmetry, so it could miss a gap that needs orbitals or charges to order, or atoms to pair."], "structure": {"cell": {"a": 17.654, "b": 3.636, "c": 8.128, "beta": 111.76}, "sites": [["Nb", "4i", 0.3572, 0, 0.7248], ["Mo", "2a", 0, 0, 0], ["Te", "4i", 0.167, 0, 0.0491], ["Te", "4i", 0.1779, 0, 0.5618], ["Te", "4i", 0.489, 0, 0.252]], "relaxed_in": "r²SCAN+rVV10", "starting_structure": "a calculated one from the Alexandria database"}, "values": {"band_gap_eV": 0.0, "band_gap_with_spin_orbit_eV": 0.0}, "ground_state": {"method": "r²SCAN+rVV10", "program": "dft", "energy_above_hull_meV_per_atom": 33, "band_gap_eV": 0.0, "band_gap_with_spin_orbit_eV": 0.0, "magnetic_order": "none"}, "notes_on_the_results": {"notes": ["The valence and conduction bands overlap, by at least 0.19 eV.", "When HSE06 is made self-consistent with spin–orbit coupling, any gap is still under 0.05 eV."]}, "run_times": {"this_property": ["HSE06 single point with band energies (9 atoms, 80 k-points, bands at 8 k-points): 38 s on 16 vCPUs (AMD EPYC).", "HSE06 single point (9 atoms, 80 k-points): 31 s on 16 vCPUs (AMD EPYC).", "HSE06+SOC single point with band energies (9 atoms, 80 k-points, bands at 2 k-points): 3.6 min on 32 vCPUs (AMD EPYC).", "Together these used 2.2 vCPU-hours."]}}